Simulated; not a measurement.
{"formula": "MoP4O12", "space_group": "C2/c", "property": "relaxed structure and formation energy", "method": {"name": "r²SCAN+U (U = 2.7 eV on Mo)", "program": "dft", "known_error": "On oxides and halides with a U in our tests, it missed measured formation enthalpies by 0.03 eV per atom and volumes by 1% on average. Its competing phases and elements may have used any of our builds. Put on one zero, their energies agreed within 0.13 meV per atom in nine of ten, but about one magnetic run in fifty ended in another state."}, "notes": ["The hull is built from a list of measured and predicted phases of these elements, in the same method. Most of those were relaxed by a learned potential and then loosely by DFT, which in a few left the potential's cell as it was.", "The energies of the metals with a U, and of O₂, F₂ and Cl₂, each have a shift that is fitted to measured formation enthalpies.", "A label such as P1 counts that element's sites, in the structure's order.", "The formation energy is relative to Mo's fitted energy, black P (measured enthalpies usually start from red P or else from white P, which lies higher) and O₂'s fitted energy.", "The gap in r²SCAN+U may be too narrow, but a U on Mo or W can also open a gap in a crystal that is really a metal.", "r²SCAN+U can choose the wrong magnetic order, or give one to a crystal that really has none."], "caution": "Some of these results are doubtful; see the notes after them.", "structure": {"cell": {"a": 11.911, "b": 8.335, "c": 9.956, "beta": 117.98}, "sites": [["Mo", "4c", 0.25, 0.25, 0], ["P", "8f", -0.0128, 0.2381, 0.0252], ["P", "8f", 0.1805, 0.0024, 0.6993], ["O", "8f", 0.0369, 0.3804, 0.4099], ["O", "8f", 0.0533, 0.0947, 0.1499], ["O", "8f", 0.0658, 0.2451, 0.9391], ["O", "8f", 0.1435, 0.1503, 0.5875], ["O", "8f", 0.2229, 0.0611, 0.8586], ["O", "8f", 0.2248, 0.4025, 0.8224]], "relaxed_in": "r²SCAN+U (U = 2.7 eV on Mo)", "before_relaxation": {"source": "a calculated one from the Materials Project", "space_group": "C2/c", "cell": {"a": 12.71, "b": 8.396, "c": 10.088, "beta": 116.99}, "sites": [["Mo", "4c", 0.25, 0.25, 0], ["P", "8f", 0.0053, 0.2427, 0.0316], ["P", "8f", 0.1737, 0.0172, 0.6851], ["O", "8f", 0.0094, 0.3853, 0.3974], ["O", "8f", 0.0632, 0.0944, 0.1512], ["O", "8f", 0.0751, 0.2438, 0.9386], ["O", "8f", 0.1221, 0.1666, 0.5782], ["O", "8f", 0.2234, 0.0737, 0.844], ["O", "8f", 0.2378, 0.4318, 0.8513]]}}, "values": {"formation_energy_eV_per_atom": -2.261, "energy_above_hull_meV_per_atom": 33, "band_gap_eV": 1.89, "gap_is_direct": false, "least_direct_gap_eV": 1.9, "density_g_per_cm3": 3.13, "volume_Å3_per_atom": 12.84, "magnetic_order": "antiferromagnetic", "kind_of_order_is_decided_in_this_method": true, "net_moment_μB_per_formula_unit": 0.0, "dimensions_of_bonding": 3, "is_polar": false, "nearest_neighbours_Å": {"P–O": 1.44, "Mo–O": 1.98}, "neighbours": {"Mo": "6 O (2 at 1.98, 2 at 2.03 and 2 at 2.08 Å) [MoO₆ octahedron, angles 87 to 93°]", "P1 and P2": "4 O at 1.44 to 1.63 Å", "O1": "1 P at 1.44 Å", "O2 and O4": "2 P at 1.58 to 1.63 Å (131 to 135° apart)", "O3, O5 and O6": "1 P at 1.50 to 1.54 Å and 1 Mo at 1.98 to 2.08 Å (P–O–Mo 130 to 148°)"}, "lowest_mixture_of_other_formulas": [{"formula": "MoP3O9", "space_group": "Cc", "share_of_atoms": 0.382, "formation_energy_eV_per_atom": -2.367, "structure_is_from": "the Materials Project"}, {"formula": "P2O5", "space_group": "Pnma", "share_of_atoms": 0.309, "formation_energy_eV_per_atom": -2.224, "structure_is_from": "the Materials Project"}, {"formula": "Mo2P4O15", "space_group": "P2_1/c", "share_of_atoms": 0.309, "formation_energy_eV_per_atom": -2.276, "structure_is_from": "the Materials Project"}], "energy_above_that_mixture_meV_per_atom": 33}, "measured": ["Measured on Mo(PO3)4 (phase not stated): density 3.28 g/cm³ (powder, 273 K)."], "notes_on_the_results": {"notes": ["DFT reaches this structure both by itself and after a learned potential has taken the relaxation's first steps. No distortion of lower symmetry was looked for, except any that an order of spins or orbitals brings, so the crystal may be unstable against one.", "The lowest orders that were compared lie within 1 meV per magnetic atom of each other, so in this method the crystal would order only below about 10 K, if at all, unless other pairs of spins couple more strongly.", "Through its 6 O, Mo shares corners with 6 P. Through its 4 O, P1 shares corners with 1 Mo and 2 P (P–O–P 131 to 135°). Through its 4 O, P2 shares corners with 2 Mo and 2 P (P–O–P 131 to 135°).", "Another structure of this formula, one from the Materials Project in space group C2/c too but with its atoms arranged differently, lies 23 meV per atom below the crystal. That structure has a formation energy of −2.284 eV per atom and 13.6 Å³ per atom, and is listed with 34 atoms in its primitive cell. On its own mesh of k-points, that structure's gap is 1.9 eV in r²SCAN+U (a full calculation may find another magnetic order, and a gap that differs by about 1 eV).", "Occupations of the d shells' natural orbitals, out of 1 for each spin, with U = 2.7 eV on Mo: Mo, majority 0.98 × 2, 0.34, 0.30, 0.27 and minority 0.30, 0.28, 0.19, 0.14, 0.12.", "The electrons with a U may settle in several states, and this is the lowest that a search found in this cell.", "The band gap is indirect, from Γ to the zone-boundary point k = (0.5, 0.5, −0.5). The least direct gap lies at the zone-boundary point k = (0.5, 0.5, −0.5). Here k is in the reciprocal axes of the conventional cell."]}, "run_times": {"relaxation_and_ground_state": ["The learned potential PET-MAD, first guess at the structure, which DFT may not use (34 atoms): 16 s on 4 vCPUs (Intel Xeon).", "r²SCAN+U single point, 23 runs (spin-polarised): from 9 s (34 atoms, 18 k-points) to 49 s (34 atoms, 60 k-points, light settings) on 16 vCPUs, summing to 7.8 min.", "r²SCAN+U single point (34 atoms, 30 k-points, light settings): 14 s on 4 vCPUs (AMD EPYC).", "r²SCAN+U search for the lowest filling of the orbitals, 3 runs (34 atoms, 9 k-points, spin-polarised, light settings): 36 s to 7.0 min each on 4 vCPUs, summing to 13 min.", "r²SCAN+U relaxation, 5 runs (34 atoms, spin-polarised): from 14 s (16 k-points, 2 steps) to 43 s (18 k-points, 9 steps) on 16 vCPUs (AMD EPYC), summing to 2.1 min.", "r²SCAN+U single point with band energies, 2 runs (34 atoms, 100 k-points, spin-polarised): 64 s (bands at 54 k-points) and 85 s (bands at 123 k-points) on 16 vCPUs (AMD EPYC).", "Together these used 4.2 vCPU-hours."]}}